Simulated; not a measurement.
{"formula": "As2O3", "space_group": "P2_1", "property": "refractive index and optical absorption", "method": {"name": "r²SCAN+rVV10 by independent particles, moved to HSE06's gap, without excitons, local fields, phonons or spin–orbit coupling", "program": "dft", "known_error": "In our tests on 54 crystals with direct gaps over 1.2 eV, it missed the refractive index measured below the gap by 3% on average, while Abbe numbers were about a quarter too high, and absorption near the edge was often only half the measured."}, "notes": ["Local fields would lower the index and the absorption most for light polarised perpendicular to its layers. In our tests on four layered semiconductors, that index less the one within the layers was 0.2 to 0.6 too high, so a large birefringence may be half the real one, and a small one many times too small or of the wrong sign.", "Coordinates of k are in the reciprocal axes of the conventional cell.", "The remaining notes are on the crystal's structure and ground state.", "The gap in r²SCAN+rVV10 is typically 20 to 30% too narrow, by our tests."], "caution": "The crystal's structure or ground state is in some doubt; see the notes after the results.", "values": {"refractive_index_at_long_wavelengths": 1.93, "electronic_permittivity": 3.72, "refractive_index_at_589_nm": 1.98, "refractive_index_at_589_nm_by_polarisation": {"at 24° from c": 1.9, "along b": 1.99, "at 12° from a": 2.04}, "birefringence_at_long_wavelengths": 0.121, "birefringence_at_589_nm": 0.138, "abbe_number": 27, "onset_of_direct_absorption_at_1_per_μm_eV": 4.44, "onset_above_band_gap_eV": 0.14, "onset_of_direct_absorption_at_10_per_μm_eV": 5.08, "direct_absorption_at_589_nm_per_μm": 0, "efficiency_of_an_ideal_solar_cell_0.5_μm_thick_by_direct_absorption_percent": 0.0}, "measured": ["Measured on As2O3 (claudetite): refractive index 1.92 (at 589 nm, anisotropic crystal).", "Measured on As2O3 (claudetite): refractive index 1.92 (biaxial crystal).", "Measured on As2O3 (claudetite, P21/c): size of the birefringence 0.14 (greatest minus least index)."], "structure": {"cell": {"a": 8.213, "b": 4.505, "c": 8.839, "beta": 102.72}, "sites": [["As", "2a", 0.0805, -0.0198, 0.1238], ["As", "2a", 0.1321, 0.4247, 0.5623], ["As", "2a", 0.368, 1.116, 0.9393], ["As", "2a", 0.4197, 0.5, 0.376], ["O", "2a", 0.0462, 0.7974, 0.9373], ["O", "2a", 0.0733, 0.8062, 0.5356], ["O", "2a", 0.2182, 0.3738, 0.3923], ["O", "2a", 0.2785, 0.1236, 0.1088], ["O", "2a", 0.4601, 0.6737, 0.5658], ["O", "2a", 0.4296, 0.4973, 0.9553]], "relaxed_in": "r²SCAN+rVV10", "starting_structure": "a calculated one from the Materials Project"}, "ground_state": {"method": "r²SCAN+rVV10", "program": "dft", "energy_above_hull_meV_per_atom": 11, "magnetic_order": "none"}, "notes_on_the_results": {"notes": ["Every transition is moved up by 0.82 eV, which makes the least direct gap 4.42 eV, as in HSE06. The band gap in HSE06 is 4.31 eV, and without phonons nothing is absorbed between the two.", "The transition across r²SCAN+rVV10's least direct gap, at a point near k = (0.2, 0, 0.13), is weak: its Kane energy 2|p|²/m is 0.86 eV, as a mean over polarisations. The first transition at that point whose mean Kane energy is 1 eV or more lies 0.92 eV higher.", "Some polarisation reaches 1 per μm at 4.42 eV, and at 4.82 eV all of them do, a spread of 0.40 eV. The first polarisation lies at 37° from c and the last at 49° from c, 87° apart.", "Up to 11 eV, the mean ε₂, smoothed, has a peak of 4.4 at 6.9 eV.", "The onsets share the error of HSE06's gap. In our tests on crystals other than halides to which it gave 4 to 6 eV, HSE06 missed 14 measured band gaps by 0.4 eV on average, nearly always too narrow, and 28 edges of absorption by as much, either way.", "The remaining notes are on the crystal's structure and ground state.", "The crystal's relaxation moved far from the starting structure.", "The crystal lies 11 meV per atom above another structure of this formula, a measured one (COD 9009693) in space group P2_1/c."]}, "run_times": {"this_property": ["HSE06 single point with band energies (20 atoms, 16 k-points, bands at 3 k-points): 35 s on 16 vCPUs (AMD EPYC).", "r²SCAN+rVV10 single point with independent-particle optics (20 atoms, 54 k-points, 66 empty bands): 14 min on 4 vCPUs (AMD EPYC).", "r²SCAN+rVV10 single point with independent-particle optics (20 atoms, 54 k-points, 1 k-point for the optics, 37 empty bands): 31 s on 16 vCPUs (AMD EPYC).", "Together these used 73 vCPU-minutes."]}}